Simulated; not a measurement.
{"formula": "CdS", "space_group": "R3m", "property": "refractive index and optical absorption", "method": {"name": "r²SCAN+rVV10 by independent particles, moved to HSE06's gap, without excitons, local fields, phonons or spin–orbit coupling", "program": "dft", "known_error": "In our tests on 54 crystals with direct gaps over 1.2 eV, it missed the refractive index measured below the gap by 3% on average, while Abbe numbers were about a quarter too high, and absorption near the edge was often only half the measured."}, "notes": ["The onsets share the error of HSE06's gap. In our tests on 150 semiconductors to which it gave 1 to 4 eV, HSE06 missed the measured gap by 0.3 eV on average, and was up to about 1 eV too narrow in ionic ones.", "The remaining notes are on the crystal's structure and ground state.", "The gap in r²SCAN+rVV10 is typically 20 to 30% too narrow, by our tests."], "values": {"refractive_index_at_long_wavelengths": 2.29, "electronic_permittivity": 5.24, "refractive_index_at_589_nm": 2.5, "birefringence_at_long_wavelengths": 0.004, "birefringence_at_589_nm": 0.002, "abbe_number": null, "onset_of_direct_absorption_at_1_per_μm_eV": 2.21, "onset_above_band_gap_eV": 0.02, "onset_of_direct_absorption_at_10_per_μm_eV": 3.46, "direct_absorption_at_589_nm_per_μm": 0, "efficiency_of_an_ideal_solar_cell_0.5_μm_thick_by_direct_absorption_percent": 18.0}, "measured": ["Measured on CdS (P63mc): electronic permittivity 5.24.", "Measured on CdS (wurtzite, P63mc): electronic permittivity 5.31.", "Measured on CdS (wurtzite, P63mc): electronic permittivity 5.2 (averaged).", "Measured on CdS (greenockite, P63mc): refractive index 2.506 (at 589 nm, anisotropic crystal).", "Measured on CdS (wurtzite, P63mc): refractive index 2.506 (at 589 nm, 293 K).", "Measured on CdS (wurtzite, P63mc): refractive index 2.529.", "Measured on CdS (P63mc): size of the birefringence 0.014 (single crystal, at 550 nm).", "Measured on CdS (P63mc): size of the birefringence 0.018 (single crystal, at 650 nm)."], "structure": {"cell": {"a": 4.14, "c": 40.48}, "sites": [["Cd", "3a", 0, 0, 0], ["Cd", "3a", 0, 0, 0.1667], ["Cd", "3a", 0, 0, 0.4167], ["Cd", "3a", 0, 0, 0.5833], ["S", "3a", 0, 0, 0.0626], ["S", "3a", 0, 0, 0.2293], ["S", "3a", 0, 0, 0.4794], ["S", "3a", 0, 0, 0.646]], "relaxed_in": "r²SCAN+rVV10", "starting_structure": "a calculated one from the Alexandria database"}, "ground_state": {"method": "r²SCAN+rVV10", "program": "dft", "energy_above_hull_meV_per_atom": 0, "magnetic_order": "none"}, "notes_on_the_results": {"notes": ["Every transition is moved up by 0.62 eV, which makes the least direct gap 2.18 eV, as in HSE06. That is also its band gap.", "The transition across r²SCAN+rVV10's least direct gap, at Γ, is allowed: its Kane energy 2|p|²/m is 8.64 eV, as a mean over polarisations (8.5 across c and 9.0 along c). That is summed over the 3 transitions within about 0.03 eV of the lowest.", "The polarisations' onsets lie close together: their spread, from where one reaches 1 per μm to where all do, is 0.02 eV.", "Up to 9 eV, the mean ε₂, smoothed, has peaks of 5.6 at 5.2 eV, 7.2 at 6.6 eV, 7.5 at 7.6 eV and 7.5 at 8.4 eV.", "The mean index rises by 0.1106 from 656 to 486 nm, for an Abbe number of 13.6, which doesn't count, since the crystal absorbs at or near those wavelengths.", "Sunlight (AM1.5G) offers 10.9 mA/cm² above the band gap of 2.18 eV, of which a film 500 nm thick on a mirror, with no reflection at its front, absorbs 10.4. With only the radiative loss of a perfect absorber with that gap, a film's efficiency would be 18.0%."]}, "run_times": {"this_property": ["HSE06 single point with band energies (8 atoms, 64 k-points, bands at 1 k-point): 31 s on 16 vCPUs (AMD EPYC).", "r²SCAN+rVV10 single point with independent-particle optics, 2 runs (8 atoms, 100 k-points): 21 s (1 k-point for the optics, 15 empty bands) and 2.5 min (37 empty bands) on 4 vCPUs (AMD EPYC).", "Together these used 20 vCPU-minutes."]}}